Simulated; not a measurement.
{"formula": "Mg3Pd4Sn2", "space_group": "P-3m1", "property": "optical response and colour of a metal", "method": {"name": "r²SCAN", "program": "dft", "known_error": "In our tests on 21 metals, its reflectance near 633 nm missed the measured one by 4 percentage points in the median, but by 19 to 28 in copper, TiN and AuAl₂, and in an earlier test by 38 in VN."}, "notes": ["The spectrum is that of independent particles, without local fields or spin–orbit coupling. The free electrons' damping isn't calculated, but taken as 0.1 eV. The transitions between bands are smeared by 0.1 eV, and their lifetimes, which would smooth peaks and dips, are left out.", "A reflectance is a flat surface's at normal incidence, and the colour is that of its mirror reflection in daylight. They and ε are means over polarisations. The film is free-standing and has that mean ε, and the sunlight is AM1.5G. The sphere is far smaller than the wavelength, and a value for a range is a mean over photon energy. The dip is the lowest clear local minimum from 390 to 750 nm, and its place is only rough.", "The lowest plasmon is taken as the first energy at which ε₁ rises through zero with an ε₂ under 2, or under 5 if that zero is sharp. The strongest peak of energy loss can lie far higher. Over 8 eV ε₁ often grazes zero, so the plasmon can be many eV wide, and another zero could have counted. Its energy hasn't been tested against measurement."], "structure": {"cell": {"a": 4.531, "c": 8.652}, "sites": [["Mg", "1a", 0, 0, 0], ["Mg", "2d", "1/3", "2/3", 0.4241], ["Pd", "2c", 0, 0, 0.3349], ["Pd", "2d", "1/3", "2/3", 0.1059], ["Sn", "2d", "1/3", "2/3", 0.7851]], "relaxed_in": "r²SCAN", "starting_structure": "a calculated one from the Alexandria database"}, "values": {"unscreened_plasma_energy_of_free_electrons_eV": 6.09, "least_unscreened_plasma_energy_over_polarisations_eV": 4.78, "polarisation_of_plasmon_and_onset": "across c", "lowest_plasmon_eV": 14.17, "interband_onset_eV": null, "reflectance_percent": {"450 nm": 40, "550 nm": 35, "633 nm": 53, "650 nm": 62}, "permittivity_at_633_nm": {"ε1": -3.1, "ε2": 3.9}, "dip_in_reflectance": {"wavelength_nm": 570, "reflectance_percent": 33}, "interband_ε2": {"0.5 eV": 87, "0.75 eV": 31, "1 eV": 12, "1.25 eV": 8.9, "1.5 eV": 5.5, "2 eV": 3.7, "3 eV": 11, "5 eV": 5.5}, "plasmonic_quality_−ε1/ε2_at_633_nm": 0.79, "colour_CIELAB": {"L*": 67, "a*": 10, "b*": -3, "C*": 11}, "sunlight_absorbed_by_an_opaque_piece_percent": 33, "daylight_through_a_10_nm_film_percent": 51, "width_of_hyperbolic_range_eV": 0.0, "absorption_of_a_small_sphere_in_water_um2_per_um3": {"400 to 700 nm": 27, "700 to 1350 nm": 4.0}, "mean_interband_ε2_from_800_to_2500_nm": 23}, "ground_state": {"method": "r²SCAN", "program": "dft", "energy_above_hull_meV_per_atom": 48, "magnetic_order": "none"}, "notes_on_the_results": {"notes": ["The free electrons' plasma energy is 6.09 eV (6.6 across c and 4.8 along c). The plasmon is given for light polarised across c, where the crystal conducts best. That polarisation's ε₁ first rises through zero at 2.18 eV, but with an ε₂ of 5.2 that is too damped to count as a plasmon. The lowest zero that is sharp, or has little loss, is the plasmon at 14.17 eV.", "Up to 8 eV, the mean ε₂ of the transitions between bands has a local peak of 11 at 3.6 eV. For light polarised across c, the ε₂ of the transitions between bands is already over 1 at 0.3 eV, the lowest energy that is looked at, so no onset is given. A clear window, in which it stays under 1 just above the plasmon, is looked for only where the plasmon lies under 5 eV.", "At 633 nm, by axis, ε is −4.3 + 3.3i across c and −0.61 + 5.2i along c. Depending on the polarisation, it reflects 62% across c and 34% along c, a contrast of 28 points.", "Between 0.5 and 5 eV, a small sphere of it in water absorbs with its most prominent peak at 1.97 eV, where its cross-section for each volume is 51 μm² per μm³ and ε is −4.1 + 3.3i for the polarisation that absorbs most. By 5 eV that cross-section has risen further, to 86. The sphere's plasmon needs ε₁ near −3.5 and a small ε₂.", "From 2.55 eV to 3.20 eV, ε₁ is negative for one polarisation and positive for another, and that is the widest of several such stretches. But to count as hyperbolic it has to be larger in size than ε₂ in both, and no such range is 0.05 eV wide. Within that stretch it comes nearest at 2.96 eV, where ε is 2.2 + 11i across c and −1.2 + 10i along c."]}, "run_times": {"this_property": ["r²SCAN single point with independent-particle optics (9 atoms, 450 k-points, 133 bands, k·p interpolation between the k-points): 91 s on 4 vCPUs (AMD EPYC)."]}}